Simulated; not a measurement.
{"formula": "BaSr2Re2O9", "space_group": "R-3m", "property": "Bader charges", "method": {"name": "r²SCAN, with Bader's analysis of the density", "program": "our DFT code", "known_error": "In our tests on over 100 crystals, our DFT code's and VASP's mean charges of an element differed by 0.01 e in the median, and by about 0.3 e at most, in perchlorates, where our DFT code's match a calculation with all the electrons."}, "notes": ["Sites are numbered by element in the order of the structure's list, and are given only where an element's atoms differ by 0.05 e or more.", "A Bader charge is not an oxidation state: in a salt it's usually smaller, and in an alloy it also counts how the atoms share the space.", "Our own script averages the atoms' charges, and gives any maximum of the density on a bond between two like atoms of a non-metal or metalloid to those atoms.", "Electrons between the atoms, as in an electride, count as an atom's unless the density has a maximum there.", "The values leave out spin–orbit coupling.", "The remaining notes are on the crystal's structure and ground state.", "Without a U, r²SCAN can turn an insulating oxide or halide with moments into a metal.", "r²SCAN can give a metal moments that are too large, or that the real one lacks, and can choose the wrong order."], "caution": "The crystal's structure or ground state is in some doubt; see the notes after the results.", "values": {"mean_charges_e": {"Ba": 1.59, "Sr": 1.67, "Re": 2.77, "O": -1.17}, "charges_of_unlike_sites_e": {"O1": -1.26, "O2": -1.12}, "mean_basin_volumes_Å3": {"Ba": 19.6, "Sr": 16.3, "Re": 9.4, "O": 12.4}}, "structure": {"cell": {"a": 5.602, "c": 20.121}, "sites": [["Ba", "3a", 0, 0, 0], ["Sr", "6c", 0, 0, 0.2083], ["Re", "6c", 0, 0, 0.3942], ["O", "9e", 0.5, 0, 0], ["O", "18h", 0.1609, 0.8391, 0.5585]], "relaxed_in": "r²SCAN", "starting_structure": "a calculated one, made by putting other elements into a structure from the Materials Project or the Crystallography Open Database and relaxing it with the learned potential PET-OMat"}, "ground_state": {"method": "r²SCAN", "program": "our DFT code", "energy_above_hull_meV_per_atom": 34, "magnetic_order": "antiferromagnetic", "kind_of_order_is_decided_in_this_method": false}, "notes_on_the_results": {"notes": ["The remaining notes are on the crystal's structure and ground state.", "The magnetic order is undecided, since the lowest states are too close to rank with confidence.", "In its magnetic order, a distortion strains the crystal by up to 0.3% and shifts atoms by up to 0.02 Å, which is averaged out in the structure that is given.", "The ground state's Fermi level lies about 0.7 eV above a gap of about 2.0 eV, with 4 electrons between them for every 28 atoms.", "The moments vanish in a run with spin–orbit coupling, so the magnetic order that is given may exist only without it."]}, "run_times": {"this_property": ["Our DFT code, r²SCAN single point with Bader charges (28 atoms, 392 k-points, spin-polarised): 3.0 min on 16 vCPUs (Intel Xeon)."]}}